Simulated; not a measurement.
{"formula": "Li4Rh2TlIn", "space_group": "P-4m2", "property": "relaxed structure and formation energy", "method": {"name": "r²SCAN", "program": "our DFT code", "known_error": "On alloys and other crystals with few anions or none in our tests, it missed measured formation enthalpies by 0.05 eV per atom and volumes by 1.5% on average. Its competing phases and elements may have used any of our builds. Put on one zero, their energies agreed within 0.13 meV per atom in nine of ten, but about one magnetic run in fifty ended in another state."}, "notes": ["A learned potential took the relaxation's first steps, and DFT finished it. No distortion of lower symmetry was looked for, except any that an order of spins or orbitals brings, so the crystal may be unstable against one.", "The values with spin–orbit coupling rest on a further run, with no atom moved. All the others leave it out. In our tests on six compounds, our DFT code and VASP differed by 0.01 eV per atom on average in the coupling's effect on the formation energy.", "The hull is built from a list of measured and predicted phases of these elements, in the same method. Most of those were relaxed by a learned potential and then loosely by DFT, which in a few left the potential's cell as it was.", "In our tests the cohesive energies of 22 transition metals missed by 0.4 eV per atom on average, and a compound carries its elements' errors in proportion.", "Without spin–orbit coupling, which lowers free atoms of Tl, Pb, Bi and Po, the cohesive energy is too high.", "The states at the Fermi level are averaged over about 0.1 eV.", "A label such as Li1 counts that element's sites, in the structure's order.", "The formation energy is relative to bcc Li, fcc Rh, hcp Tl and tetragonal In.", "Our list of phases has no other structure of this formula, so none was compared."], "structure": {"cell": {"a": 4.457, "c": 6.292}, "sites": [["Li", "1a", 0, 0, 0], ["Li", "1c", 0.5, 0.5, 0.5], ["Li", "2g", 0, 0.5, 0.2502], ["Rh", "2g", 0, 0.5, 0.7429], ["Tl", "1b", 0.5, 0.5, 0], ["In", "1d", 0, 0, 0.5]], "relaxed_in": "r²SCAN", "before_relaxation": {"source": "a calculated one from the Open Quantum Materials Database", "space_group": "P-4m2", "cell": {"a": 4.469, "c": 6.321}, "sites": [["Li", "1a", 0, 0, 0], ["Li", "1c", 0.5, 0.5, 0.5], ["Li", "2g", 0, 0.5, 0.2504], ["Rh", "2g", 0, 0.5, 0.7419], ["Tl", "1b", 0.5, 0.5, 0], ["In", "1d", 0, 0, 0.5]]}}, "values": {"formation_energy_eV_per_atom": -0.328, "energy_above_hull_meV_per_atom": 9, "cohesive_energy_eV_per_atom": 3.04, "band_gap_eV": 0.0, "states_at_fermi_level_per_eV_per_atom": 0.34, "unenhanced_sommerfeld_coefficient_mJ_per_K2_per_mol_of_atoms": 0.8, "density_g_per_cm3": 7.35, "volume_Å3_per_atom": 15.62, "magnetic_order": "none", "formation_energy_with_spin_orbit_eV_per_atom": -0.341, "band_gap_with_spin_orbit_eV": 0.0, "states_at_fermi_level_with_spin_orbit_per_eV_per_atom": 0.34, "dimensions_of_bonding": 3, "is_polar": false, "nearest_neighbours_Å": {"Li–Rh": 2.7, "Rh–In": 2.7, "Li–Li": 2.73, "Li–Tl": 2.73}, "neighbours": {"Li1": "4 Li at 2.73 Å, 4 Rh at 2.75 Å, 2 In at 3.15 Å and 4 Tl at 3.15 Å", "Li2": "4 Rh at 2.70 Å, 4 Li at 2.73 Å, 2 Tl at 3.15 Å and 4 In at 3.15 Å", "Li3": "4 Li at 2.73 Å, 2 In at 2.73 Å, 2 Tl at 2.73 Å and 6 Rh (1 at 3.10, 4 at 3.15 and 1 at 3.19 Å)", "Rh": "10 Li (4 at 2.70 to 2.75 and 6 at 3.10 to 3.19 Å), 2 In at 2.70 Å and 2 Tl at 2.75 Å", "Tl": "10 Li (4 at 2.73 and 6 at 3.15 Å) and 4 Rh at 2.75 Å", "In": "4 Rh at 2.70 Å and 10 Li (4 at 2.73 and 6 at 3.15 Å)"}, "lowest_mixture_of_other_formulas": [{"formula": "Li3Rh3In2", "space_group": "Pn-3m", "share_of_atoms": 0.5, "formation_energy_eV_per_atom": -0.421, "structure_is_from": "our own calculations"}, {"formula": "Li5Tl2", "space_group": "R-3m", "share_of_atoms": 0.273, "formation_energy_eV_per_atom": -0.269, "structure_is_from": "the Materials Project"}, {"formula": "Li2RhTl", "space_group": "F-43m", "share_of_atoms": 0.188, "formation_energy_eV_per_atom": -0.248, "structure_is_by_analogy": true}, {"formula": "Li3Rh2", "space_group": "P4_132", "share_of_atoms": 0.039, "formation_energy_eV_per_atom": -0.186, "structure_is_from": "our own calculations"}], "energy_above_that_mixture_meV_per_atom": 9}, "notes_on_the_results": {"notes": ["No lower state came from starting with parallel or opposed spins."]}, "run_times": {"relaxation_and_ground_state": ["The learned potential PET-MAD, first guess at the structure, which DFT may not use (8 atoms): 13 s on 4 vCPUs (Intel Xeon).", "Our DFT code, r²SCAN single point, 8 runs: from 11 s (8 atoms, 72 k-points, spin-polarised) to 41 s (16 atoms, 128 k-points, spin-polarised, light settings) on 4 vCPUs (Intel Xeon), summing to 3.3 min.", "Our DFT code, r²SCAN single point, 2 runs (16 atoms, 128 k-points, spin-polarised, light settings): 12 s each on 16 vCPUs (Intel Xeon).", "Our DFT code, r²SCAN relaxation (8 atoms, 294 k-points, 5 steps): 16 s on 4 vCPUs (Intel Xeon).", "Our DFT code, r²SCAN single point with band energies (8 atoms, 392 k-points, bands at 186 k-points): 41 s on 4 vCPUs (Intel Xeon).", "Our DFT code, r²SCAN single point with density of states (8 atoms, 245 k-points, 1,960-point k-mesh for the density of states): 33 s on 4 vCPUs (Intel Xeon).", "Our DFT code, r²SCAN+SOC single point with density of states (8 atoms, 245 k-points, 1,960-point k-mesh for the density of states): 10 s on 16 vCPUs (AMD EPYC).", "Together these used 29 vCPU-minutes."]}}